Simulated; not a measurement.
{"formula": "NbMoSe4", "space_group": "P-6m2", "property": "relaxed structure and formation energy", "method": {"name": "r²SCAN+rVV10", "program": "dft", "known_error": "On layered crystals in our tests, it missed measured formation enthalpies by 0.08 eV per atom and volumes by 1.9% on average. Its competing phases and elements may have used any of our builds. Put on one zero, their energies agreed within 0.13 meV per atom in nine of ten, but about one magnetic run in fifty ended in another state."}, "notes": ["A learned potential took the relaxation's first steps, and DFT finished it. No distortion of lower symmetry was looked for, except any that an order of spins or orbitals brings, so the crystal may be unstable against one.", "The hull is built from a list of measured and predicted phases of these elements, in the same method. Most of those were relaxed by a learned potential and then loosely by DFT, which in a few left the potential's cell as it was.", "In our tests the cohesive energies of 22 transition metals missed by 0.4 eV per atom on average, and a compound carries its elements' errors in proportion.", "A label such as Se1 counts that element's sites, in the structure's order.", "Through its 6 Se, Nb shares edges with 6 Nb. Through its 6 Se, Mo shares edges with 6 Mo.", "The formation energy is relative to bcc Nb, bcc Mo and trigonal Se.", "r²SCAN+rVV10 can give a metal moments that are too large, or that the real one lacks, and can choose the wrong order."], "caution": "Some of these results are doubtful; see the notes after them.", "values": {"formation_energy_eV_per_atom": -0.866, "energy_above_hull_meV_per_atom": 16, "cohesive_energy_eV_per_atom": 4.8, "band_gap_eV": 0.0, "states_at_fermi_level_per_eV_per_atom": 0.11, "unenhanced_sommerfeld_coefficient_mJ_per_K2_per_mol_of_atoms": 0.27, "density_g_per_cm3": 6.49, "volume_Å3_per_atom": 21.54, "magnetic_order": "antiferromagnetic", "kind_of_order_is_decided_in_this_method": true, "net_moment_μB_per_formula_unit": 0.0, "dimensions_of_bonding": 2, "is_polar": false, "nearest_neighbours_Å": {"Mo–Se": 2.55, "Nb–Se": 2.59}, "neighbours": {"Nb": "6 Se at 2.59 Å and 6 Nb at 3.39 Å [NbSe₆ trigonal prism]", "Mo": "6 Se at 2.55 Å [MoSe₆ trigonal prism]", "Se1": "3 Mo at 2.55 Å", "Se2": "3 Nb at 2.59 Å"}, "shortest_distances_of_other_pairs_Å": {"Mo–Mo": 3.39}, "lowest_mixture_of_other_formulas": [{"formula": "NbSe2", "space_group": "P6_3/mmc", "share_of_atoms": 0.5, "formation_energy_eV_per_atom": -1.009, "structure_is_from": "the Materials Project"}, {"formula": "MoSe2", "space_group": "R3m", "share_of_atoms": 0.5, "formation_energy_eV_per_atom": -0.754, "structure_is_from": "the Materials Project"}], "energy_above_that_mixture_meV_per_atom": 16}, "structure": {"cell": {"a": 3.385, "c": 13.02}, "sites": [["Nb", "1a", 0, 0, 0], ["Mo", "1d", "1/3", "2/3", 0.5], ["Se", "2g", 0, 0, 0.3748], ["Se", "2h", "1/3", "2/3", 0.1303]], "relaxed_in": "r²SCAN+rVV10", "before_relaxation": {"source": "a calculated one from the Open Quantum Materials Database", "space_group": "P-6m2", "cell": {"a": 3.39, "c": 13.289}, "sites": [["Nb", "1a", 0, 0, 0], ["Mo", "1d", "1/3", "2/3", 0.5], ["Se", "2g", 0, 0, 0.3761], ["Se", "2h", "1/3", "2/3", 0.1289]]}}, "notes_on_the_results": {"notes": ["The states at the Fermi level are averaged over about 0.1 eV. Its bands overlap so little that this average may be what gives it most of them, so they and the Sommerfeld coefficient are only rough.", "The strongest bonds, judged by their lengths, form layers, and the shortest contact between those is Se–Se at 3.74 Å.", "Another structure of this formula, one from the Materials Project in space group P-6m2 too, lies 2 meV per atom above the crystal, which counts as a tie, and has nearly the same volume.", "In its magnetic order, a distortion shifts atoms by up to 0.01 Å, which is averaged out in the structure that is given.", "It has no gap, as the valence and conduction bands overlap, by at least 0.06 eV.", "Its bands, in r²SCAN+rVV10, touch or overlap only slightly, and that functional can close a real gap."]}, "run_times": {"relaxation_and_ground_state": ["The learned potential PET-MAD, first guess at the structure, which DFT may not use (6 atoms): 14 s on 4 vCPUs (AMD EPYC).", "r²SCAN+rVV10 single point, 4 runs (6 atoms): from 7 s (432 k-points, light settings) to 23 s (576 k-points, spin-polarised, light settings) on 4 vCPUs (AMD EPYC), summing to 60 s.", "r²SCAN+rVV10 single point, 6 runs (spin-polarised, light settings): from 16 s (12 atoms, 288 k-points) to 60 s (24 atoms, 144 k-points) on 16 vCPUs (AMD EPYC), summing to 3.2 min.", "r²SCAN+rVV10 relaxation, 5 runs (spin-polarised): from 14 s (6 atoms, 363 k-points, 7 steps) to 88 s (24 atoms, 108 k-points, 6 steps) on 16 vCPUs (AMD EPYC), summing to 3.6 min.", "r²SCAN+rVV10 single point (24 atoms, 108 k-points, spin-polarised, light settings): 89 s on 16 vCPUs (AMD EPYC).", "r²SCAN+rVV10 single point with band energies, 2 runs (24 atoms, 256 k-points, spin-polarised): 2.2 min (bands at 12 k-points) and 3.4 min (bands at 114 k-points) on 16 vCPUs (AMD EPYC).", "Together these used 3.8 vCPU-hours."]}}